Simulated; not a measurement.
{"step": "AlI3* → AlI2* + I*", "face": "Al₃Ti(110)", "about": "Part of a network of reactions for the thermal atomic layer deposition of Al3Ti on itself. The slab was cut from the crystal at rev-vdW-DF2's lattice (a = 3.833, c = 8.610 Å), and is 8.1 Å thick, with its lowest 57% of atoms held and Al outermost. In rev-vdW-DF2 it had the lowest surface energy of 23 endings of 9 low-index faces that aren't polar, each in its smallest cell, at chemical potentials midway between those of the film's equilibria with its two neighbouring solids. In rev-vdW-DF2's tests of this slab with Cl, CO and an adatom, a finer k-mesh than the energies' moved an energy of adsorption by up to 0.03 eV (1.9%), a wider cell (where the site was the same) by 0.007 eV (0.5%), and more held layers by 0.07 eV (4.5%), where the percentages are of those energies' mean size.", "method": "Plane-wave PAW DFT in our DFT code. rev-vdW-DF2 made the structures and vibrations, from starts that learned potentials proposed, and r²SCAN+rVV10, optB88-vdW and RPBE are single points on those structures. optB88-vdW is close kin to rev-vdW-DF2, so their agreement shows little, and RPBE has no dispersion, so it binds large fragments too weakly. A star marks what is adsorbed. Each fragment is alone in its cell on a clean face, where a film that grows is crowded and rough. Energies are electronic, with no zero-point energy unless they say so. The slab is Al66Ti18, with its lowest 48 atoms held, in a cell of 1.40 nm² by 25 Å, with a dipole correction. Its k-mesh is 2×2 shifted for structures and 3×3 shifted for energies, which are extrapolated from a Gaussian smearing of 0.2 eV. Each energy had a search for lower electronic states. rev-vdW-DF2's also tested for a magnet, and the other methods have spin only where it found one. Wavenumbers are with the slab held still, so by the reduced mass the stretch of a bond to one of its atoms is too low, by up to about half where that atom is much the lighter. Reactants and products are each at their lowest found, and apart, from runs that aren't among those timed here. For a metal complex that any cycle doses, a whole silane, H2, O2, O3 and N2O, that is only among the forms in which it lands from the gas. Free molecules and solids were relaxed in rev-vdW-DF2 too, in cells and meshes of their own, and each method has one cutoff for them and the slab. Atoms count as bonded within 1.22 times the sum of their covalent radii plus 0.1 Å, and hollows of different stacking aren't told apart.", "search": "The learned potential PET-MAD began 18 scans and 40 guesses with the bonds half made, and refined the lowest, which it also tried at 24 other places. Another learned potential climbed from 32 copies of the lowest tops. DFT tried 1 of the lowest paths, and a lower one may exist. Moves between sites and conformers are taken to be faster than the step. One calculator jumped between all these structures, which is the likely cause of any warning on its trajectory's energy.", "known_errors": ["Against 15 barriers of small molecules on Ru, Rh, Ir and NiAl, derived from measurements (three are those of functionals that match molecular beams, one of them RPBE), the mean absolute error was 0.41 eV (46% of the mean size) in rev-vdW-DF2, 0.50 (55%) in r²SCAN+rVV10, 0.35 (39%) in optB88-vdW and 0.16 (18%) in RPBE. On average rev-vdW-DF2 put the 7 from the gas 0.56 eV (77%) too low, the 5 splittings on the surface 0.29 eV (31%) too low and the 3 recombinations 0.28 eV (22%) too high. In rev-vdW-DF2, 29 differences between them of over 0.2 eV (0.87 on average) were 58% off, and 86% had the right sign. So rev-vdW-DF2 missed our pass mark (0.2 eV and 25%, with differences under 50% off and 85% right in sign). RPBE met it. Trends between faces are barely tested. No measured case had a halogen, a precursor or a large ligand, or was on Mo or a silicide.", "In all 26 whole reactions that were checked against tabulated enthalpies (of metal halides, carbonyls and RuO₄), all four methods put the way from the gaseous precursor to the film too far uphill, by a mean 1.6 to 1.9 eV a molecule (47% to 57% of the mean size). Their spread doesn't show this error, and how it's shared among the steps is unknown.", "A random 162 steps were searched again on PET-MAD alone, about three times as hard and from another seed. In rev-vdW-DF2 its top was over 0.1 eV lower (about 14% of a typical barrier) in 24, and that much higher in 11. Only 10 of the lower ones were converged saddles that lead to the products, and those were at most 0.5 eV lower.", "As a test of the program alone, VASP made r²SCAN+rVV10 single points on the same structures for 1099 steps of smaller fragments without spin. Its barriers differed from our DFT code's by a mean 0.004 eV (0.6% of their mean size), and by at most 0.03."], "outcome": "The top is a saddle that was converged on DFT's forces, with a negative curvature along its mode. DFT relaxations from its two sides gave the structures before and after it. Those could stop at 0.05 eV/Å, so either may be a shelf and no true minimum.", "top_above_the_reactants_eV": {"rev-vdW-DF2": 0.01, "r²SCAN+rVV10": 0.0, "optB88-vdW": 0.0, "RPBE": 0.0, "range": "0.01 eV, of values near zero (0.01 eV without RPBE)"}, "top_above_the_free_molecule_eV": {"rev-vdW-DF2": -2.43, "r²SCAN+rVV10": -2.47, "optB88-vdW": -2.37, "RPBE": -1.35, "range": "1.12 eV, 52% of their mean size (0.10 eV without RPBE)", "signs": "agree"}, "reaction_energy_eV": {"rev-vdW-DF2": -0.03, "r²SCAN+rVV10": -0.06, "optB88-vdW": -0.04, "RPBE": -0.14, "range": "0.11 eV, of values near zero (0.03 eV without RPBE)", "signs": "too near zero to tell"}, "rates": {"about": "By transition-state theory, at kT/h over the highest in free energy of the top and the two sides, with no tunnelling, diffusion or count of equivalent paths. Where two fragments meet, a constant is per site, and is to be multiplied by both coverages. The adsorbate's atoms vibrate harmonically on a rigid slab, with imaginary modes and those under 50 cm⁻¹ raised to that, which understates the entropy of what is loosely bound.", "°C": [200, 300, 400], "forward": {"rev-vdW-DF2_zero_point_change_to_the_top_eV": 0.0, "rev-vdW-DF2_prefactor_over_the_top_at_300_°C_per_s": "1.7e+12", "log10_rate_constant_per_s": {"rev-vdW-DF2": [12.2, 12.2, 12.2], "r²SCAN+rVV10": [12.2, 12.2, 12.2], "optB88-vdW": [12.2, 12.2, 12.2], "RPBE": [12.2, 12.2, 12.2], "range": [0.0, 0.0, 0.0], "range_without_RPBE": [0.0, 0.0, 0.0]}}, "backward": {"rev-vdW-DF2_zero_point_change_to_the_top_eV": -0.01, "rev-vdW-DF2_prefactor_over_the_top_at_300_°C_per_s": "1.5e+12", "log10_rate_constant_per_s": {"rev-vdW-DF2": [11.8, 11.9, 12.0], "r²SCAN+rVV10": [11.5, 11.6, 11.7], "optB88-vdW": [11.7, 11.8, 11.9], "RPBE": [10.6, 10.9, 11.1], "range": [1.2, 1.0, 0.9], "range_without_RPBE": [0.3, 0.3, 0.3]}}, "from_the_gas": {"about": "Of an ideal gas that is trapped at every collision, and then either leaves or takes this step, on 15 sites a nm².", "collisions_per_site_and_s_at_10_Pa": [4000.0, 3600.0, 3400.0], "log10_chance_per_collision": {"rev-vdW-DF2": [0.0, 0.0, 0.0], "r²SCAN+rVV10": [0.0, 0.0, 0.0], "optB88-vdW": [0.0, 0.0, 0.0], "RPBE": [0.0, 0.0, 0.0], "range": [0.0, 0.0, 0.0], "range_without_RPBE": [0.0, 0.0, 0.0]}}}, "in_rev-vdW-DF2": {"apart": {"AlI3*": "Al to 4 Al and 1 Ti; I to 1 Al (×3)", "AlI2*": "Al to 4 Al and 1 Ti; I to 1 Al (×2)", "I*": "I to 2 Al"}, "along_the_path": {"before": {"eV_against_the_top_on_the_structures_mesh": 0.0, "parting_Al1–I3_Å": 2.83, "bonded": "Al to 4 Al and 1 Ti; I to 1 Al (×3)"}, "top": {"eV_against_the_top_on_the_structures_mesh": 0.0, "parting_Al1–I3_Å": 3.01, "bonded": "Al to 4 Al and 1 Ti; I to 1 Al (×2); I to 2 Al"}, "after": {"eV_against_the_top_on_the_structures_mesh": -0.07, "parting_Al1–I3_Å": 3.8, "bonded": "Al to 4 Al and 1 Ti; I to 1 Al (×2); I to 2 Al"}}, "at_the_top": {"bonds_to_the_slab_Å": {"Al1–Ti(s)": [2.63], "Al1–Al(s)": [2.85, 2.91, 2.94, 3.0], "I2–Al(s)": [2.88], "I3–Al(s)": [2.79, 3.24], "I4–Al(s)": [2.95]}, "own_bonds_Å": {"Al1–I2": 2.73, "Al1–I3": 3.01, "Al1–I4": 2.69}, "bader_charge_e": -1.22, "bader_charges_e": {"Al1": 0.82, "I2": -0.69, "I3": -0.66, "I4": -0.69}, "work_function_eV": {"clean": 4.3, "with_it": 4.6}, "d_band_centre_of_the_bonded_atoms_when_clean_eV": 1.23, "largest_move_of_a_slab_atom_Å": 0.1, "wavenumbers_cm-1": "14i 20 30 43 53 67 73 89 93 154 264 277", "structure_Å": "Al1 0.00 0.00 1.37; I2 0.68 2.18 2.88; I3 2.12 -1.72 2.63; I4 -1.84 -1.28 2.87; Ti(s) -0.10 0.03 -1.26; Al(s) 1.30 2.25 0.06; Al(s) -1.52 -2.15 0.07; Al(s) -1.49 2.17 -0.05; Al(s) 1.26 -2.17 0.01; Al(s) 3.97 -2.11 -0.01"}}, "doubts": ["Some of these results are doubtful; see the notes after them."], "notes_on_the_results": {"doubts": ["On PET-MAD the molecule broke as it landed in 12 of 112 tries, so it probably also has a faster way to split than this one."]}, "run_times": ["a search for a fragment's poses with the learned potential PET-MAD (88 atoms): 531 s on 16 vCPUs (AMD EPYC).", "a search for a step's saddles with the learned potential PET-MAD (88 atoms): 859 s on 16 vCPUs (AMD EPYC).", "rev-vdW-DF2 search for a saddle and its ends in our DFT code, with the learned potential PET-MAD choosing the steps (88 atoms): 195 s on 16 vCPUs (AMD EPYC).", "rev-vdW-DF2 relaxation of a slab in our DFT code (84 atoms): 22 s on 16 vCPUs (AMD EPYC).", "rev-vdW-DF2 single point on a slab in our DFT code, with a search for lower electronic states, 3 runs (84 to 88 atoms): 16 to 244 s each on 16 vCPUs (AMD EPYC).", "r²SCAN+rVV10 single point on a slab in our DFT code, with a search for lower electronic states, 2 runs (84 to 88 atoms): 87 to 172 s each on 16 vCPUs (AMD EPYC, Intel Xeon).", "optB88-vdW single point on a slab in our DFT code, with a search for lower electronic states, 2 runs (84 to 88 atoms): 23 to 38 s each on 16 vCPUs (AMD EPYC).", "RPBE single point on a slab in our DFT code, with a search for lower electronic states, 2 runs (84 to 88 atoms): 21 to 64 s each on 16 vCPUs (AMD EPYC, Intel Xeon).", "searches for saddles and their ends with a learned potential, and not DFT (88 atoms): 23 s on one shared H100.", "rev-vdW-DF2 force constants of an adsorbate by finite differences in our DFT code (88 atoms): 305 s on 16 vCPUs (AMD EPYC)."]}